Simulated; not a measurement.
{"formula": "NpPuO5", "space_group": "C2/c", "property": "effective masses", "method": {"name": "r²SCAN without spin–orbit coupling or phonons, as the bare bands' conductivity masses, averaged over each edge's carriers at 300 K", "program": "The DFT code and BoltzTraP2 26.3.1"}, "notes": ["A carrier's mass is the harmonic mean over directions.", "The distance to the next band is the least at one k-point, among the states within 0.1 eV of the edge.", "A density-of-states mass is that of one band with both spins which would hold as many carriers.", "The moments are held in their order, which a real crystal may have lost at 300 K. Another order, even of nearly the same energy, can halve or double a heavy mass.", "In reality an actinide's 5f bands are much changed by spin–orbit coupling and by correlation, which are left out, so the figures for any edge that is made of them are only a rough guide.", "Coordinates of k are in the reciprocal axes of the conventional cell.", "The remaining notes are on the crystal's structure and ground state.", "A partly filled 5f shell has several states in r²SCAN, and a calculation can end in one that is up to 0.1 eV per atom above the lowest, with another gap and another ranking of the magnetic orders.", "The ground state's moments on neptunium and plutonium are the spins alone, without the orbital moments that spin–orbit coupling brings. The real moments on neptunium and plutonium, and their order, may be quite different, or they may vanish.", "r²SCAN puts the filled 5f levels of neptunium and plutonium too high and the empty ones too low, so the real gap may be much wider than r²SCAN's, as it was by 1.5 to 2 eV in our tests of three dioxides.", "r²SCAN can choose the wrong magnetic order, or give one to a crystal that really has none."], "caution": "Some of these results are doubtful; see the notes after them.", "structure": {"cell": {"a": 9.276, "b": 6.591, "c": 8.133, "beta": 115.67}, "sites": [["Np", "4e", 0, 0.4588, 0.25], ["Pu", "4a", 0, 0, 0], ["O", "4e", 0, 0.0995, 0.25], ["O", "8f", 0.0123, 0.2947, 0.9691], ["O", "8f", 0.2228, 0.4643, 0.3533]], "relaxed_in": "r²SCAN", "starting_structure": "a calculated one from the Alexandria database"}, "values": {"electron_mass_mₑ": 6.7, "electron_masses_by_direction_mₑ": {"along c": 3.2, "along b": 10, "normal to the bc plane": 28}, "electron_density_of_states_mass_mₑ": 6.6, "effective_density_of_conduction_states_at_300_K_per_cm3": 4.2e+20, "conduction_bottom_at": "near k = (0.61, 0, −0.06)", "distance_to_the_next_conduction_band_of_its_spin_eV": 0.06, "distance_to_the_conduction_bottom_of_the_other_spin_eV": 0.98, "hole_mass_mₑ": 4.1, "hole_masses_by_direction_mₑ": {"at 2° from c": 3.1, "along b": 3.3, "at 2° from the normal to the bc plane": 9.2}, "hole_density_of_states_mass_mₑ": 2.5, "effective_density_of_valence_states_at_300_K_per_cm3": 9.7e+19, "valence_top_at": "Γ", "distance_to_the_next_valence_band_of_its_spin_eV": 0.04, "distance_to_the_valence_top_of_the_other_spin_eV": 1.49}, "ground_state": {"method": "r²SCAN", "program": "dft", "energy_above_hull_meV_per_atom": 63, "magnetic_order": "ferromagnetic"}, "notes_on_the_results": {"notes": ["The gap of these bands, 0.67 eV, is well under HSE06's, 2.35, so their edges may be other states than the real ones, or have other shapes."], "on_the_method": {"known_error": "We have no test on magnets or on bands as narrow as its electrons' and holes', whose masses depend strongly on the functional, and whose real carriers often hop as small polarons."}}, "run_times": {"this_property": ["r²SCAN single point with band energies, 6 runs (14 atoms, 192 k-points, spin-polarised): from 48 s (bands at 1 k-point) to 2.5 min (bands at 320 k-points) on 16 vCPUs, summing to 8.6 min.", "BoltzTraP2, band interpolation and Boltzmann transport (14 atoms, 10 bands, 400 irreducible k-points): 10 s on 4 vCPUs (AMD EPYC).", "Together these used 2.3 vCPU-hours."]}}